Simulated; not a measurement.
{"series": "Li on Sb's site in different crystals", "what_changes": "the host, in order of its band gap", "about": "These values are gathered from the members' own records, and the series may have further members that aren't given here. A pair of members is compared in the methods that have both. The methods disagree on it if two put it in opposite orders, each by more than any stated margin, and it's otherwise too close to tell if one is within that margin. Signs are counted likewise. A percentage is null where the mean size is within the margin. Agreement between methods doesn't show that they're right.", "quantities": [{"quantity": "the acceptor level, at which it turns negative, in eV above the valence-band top", "methods_and_checks": ["Each member is one guest atom in a supercell at one k-point, corrected for the cell's size, and usually by a larger cell in r²SCAN, which in narrow gaps has four. With VASP its structures were searched for in PBEsol and relaxed in r²SCAN, with rVV10 where that is named. The hybrids HSE06 and DD-RSH-CAM, in our DFT code, start mainly from those and from each other's, and r²SCAN's levels are set against HSE06's band edges, so the three aren't independent. Spin–orbit coupling is left out. Where an element has several sites, members may be on different ones. A value that isn't settled is left out, and the members' own records have further doubts. On 104 measured levels r²SCAN was 14% of the gap off on average, which passed our mark. It missed on 3d metals on a site and in Ge. On 105 measured levels HSE06 was 13% of the gap off on average, which passed our mark. It missed on 3d metals on a site, on interstitials and in Ge. On 98 measured levels DD-RSH-CAM was 16% of the gap off on average, which passed our mark. It missed on 3d metals on a site, on interstitials, in Ge, on single acceptors, on interstitial hydrogen and on 3d metals. The tests of the method as it's run here weren't blind: the calculation, and our rules for which values count, were refined after results on those cases had been seen, though nothing was fitted to them. In earlier blind tests against measurement, all three passed our mark on hydrogen and missed it on single donors, and r²SCAN passed it on 3d metals and missed it on single acceptors. A level in the gap is never negative, so the tally of signs says nothing here."], "members": [{"member": "Sb2Te3 (R-3m)", "note": "A hydrogen-like model gives it in each method.", "r²SCAN+rVV10": 0.0, "HSE06": 0.0, "DD-RSH-CAM": 0.0}, {"member": "BiSbTe3 (P2/m)", "note": "A hydrogen-like model gives it in each method.", "r²SCAN+rVV10": 0.0, "HSE06": 0.0, "DD-RSH-CAM": 0.0}, {"member": "Sb2Se3 (Pnma)", "note": "It is (0/−2) in each method.", "r²SCAN+rVV10": 0.37, "HSE06": 0.45, "DD-RSH-CAM": 0.4}, {"member": "Sb2S3 (Pnma)", "note": "It is (0/−2) in each method.", "r²SCAN+rVV10": 0.52, "HSE06": 0.56, "DD-RSH-CAM": 0.55}], "agreement": {"margin": 0.05, "all methods": {"on_each_member's_sign": {"agree": 2, "disagree": 0, "too_close_to_tell": 2}, "on_each_pair's_order": {"agree": 5, "disagree": 0, "too_close_to_tell": 1}}, "HSE06 against r²SCAN+rVV10": {"on_each_member's_sign": {"agree": 2, "disagree": 0, "too_close_to_tell": 2}, "on_each_pair's_order": {"agree": 5, "disagree": 0, "too_close_to_tell": 1}, "mean_difference": 0.03, "mean_absolute_difference_as_percent_of_the_mean_size": 13.5, "mean_absolute_difference_in_changes_between_members_as_percent_of_their_mean_size": 14.5}, "DD-RSH-CAM against r²SCAN+rVV10": {"on_each_member's_sign": {"agree": 2, "disagree": 0, "too_close_to_tell": 2}, "on_each_pair's_order": {"agree": 5, "disagree": 0, "too_close_to_tell": 1}, "mean_difference": 0.015, "mean_absolute_difference_as_percent_of_the_mean_size": 6.7, "mean_absolute_difference_in_changes_between_members_as_percent_of_their_mean_size": 6.2}}}, {"quantity": "formation energy from the elements at 0 K, with the Fermi level in mid-gap, in eV", "methods_and_checks": ["The guest comes from its element at 0 K, and any atom that it replaces returns to its own, so no compound limits their chemical potentials. The Fermi level is in the middle of HSE06's gap, and each method has its own lowest charge there. The elements have r²SCAN's structures and magnetic orders in each method, but for weak moments and moves worth under 0.05 eV, and any change that r²SCAN found in a larger supercell is added in each. Unless it's noted otherwise, the r²SCAN and rev-vdW-DF2 values are VASP's, shifted by our DFT code's difference from it on single points in r²SCAN. The HSE06 value comes from the same code and supercells as its levels, with no dispersion forces. The rev-vdW-DF2 value comes from single points in VASP on r²SCAN's structures and spins, at each charge within 0.5 eV of the lowest in r²SCAN. HSE06's and rev-vdW-DF2's formation energies haven't been checked against measurements."], "members": [{"member": "Sb2Te3 (R-3m)", "r²SCAN+rVV10": -1.74, "HSE06": -1.81, "rev-vdW-DF2": -1.51}, {"member": "BiSbTe3 (P2/m)", "r²SCAN+rVV10": -1.4, "HSE06": -1.44, "rev-vdW-DF2": -1.16}, {"member": "Sb2Se3 (Pnma)", "r²SCAN+rVV10": -1.32, "HSE06": -1.3, "rev-vdW-DF2": -1.08}, {"member": "Sb2S3 (Pnma)", "r²SCAN+rVV10": -1.51, "HSE06": -1.56, "rev-vdW-DF2": -1.37}], "agreement": {"margin": 0.1, "all methods": {"on_each_member's_sign": {"agree": 4, "disagree": 0}, "on_each_pair's_order": {"agree": 5, "disagree": 0, "too_close_to_tell": 1}}, "HSE06 against r²SCAN+rVV10": {"on_each_member's_sign": {"agree": 4, "disagree": 0}, "on_each_pair's_order": {"agree": 5, "disagree": 0, "too_close_to_tell": 1}, "mean_difference": -0.035, "mean_absolute_difference_as_percent_of_the_mean_size": 3.0, "mean_absolute_difference_in_changes_between_members_as_percent_of_their_mean_size": 20.4}, "rev-vdW-DF2 against r²SCAN+rVV10": {"on_each_member's_sign": {"agree": 4, "disagree": 0}, "on_each_pair's_order": {"agree": 5, "disagree": 0, "too_close_to_tell": 1}, "mean_difference": 0.212, "mean_absolute_difference_as_percent_of_the_mean_size": 14.2, "mean_absolute_difference_in_changes_between_members_as_percent_of_their_mean_size": 22.6}}}]}